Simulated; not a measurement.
{"formula": "Ho2CoIn8", "space_group": "P4/mmm", "property": "surface energy and work function", "of": {"face": "(0 0 1)", "terminations": ["2 In, with HoIn at 2.33 Å beneath it as cut", "HoIn, with 2 In at 2.26 Å beneath it as cut"]}, "method": {"name": "r²SCAN on a slab", "program": "our DFT code", "known_error": "In our r²SCAN tests, work functions were 0.2 eV too low on average and up to 0.7 (37 faces of 16 crystals), and five elements' mean surface energies within 21% of measurement; compounds' are untested."}, "notes": ["The surface stress is rough: in our test on one face of a metal, it went from 0.8 to 1.9 N/m with the mesh and the thickness.", "The moments are sizes, for each element's outermost atoms, however deep those lie. Each is within a sphere whose radius is about 0.4 of its atom's shortest bond, so a change in that bond at the face changes the value by that alone.", "The cut breaks 19.3 Ho–In (3.25 Å) and 19.3 In–In (3.26 Å) bonds per nm², for the two new faces together.", "The slab's two sides differ, so its energy and stress are their means, and any pair of numbers is in the order of the terminations.", "The slab is bare and stoichiometric. A learned potential (PET-OMat) chose its cut and starting positions, from which r²SCAN relaxed it, with its middle held. A reconstruction may have been missed, and no other thickness was tried.", "The remaining notes are on the crystal's structure and ground state.", "Ho is calculated as trivalent, with its 4f electrons held in the core, so their moment and levels are left out. Its PAW file is pslibrary's, regenerated with an added f projector that was set by agreement with VASP."], "caution": "Some of these results are doubtful; see the notes after them.", "structure": {"cell": {"a": 4.549, "c": 12.038}, "sites": [["Ho", "2g", 0, 0, 0.307], ["Co", "1a", 0, 0, 0], ["In", "2e", 0, 0.5, 0.5], ["In", "2h", 0.5, 0.5, 0.3065], ["In", "4i", 0, 0.5, 0.1192]], "relaxed_in": "r²SCAN", "starting_structure": "a calculated one from the Materials Project", "slab": {"atoms": 22, "thickness_A": 12.0, "surface_cell": {"a": 4.55, "b": 9.1, "gamma": 90.0}}}, "values": {"mean_surface_energy_J_per_m2": 0.85, "work_function_eV": [4.36, 3.73], "mean_tensile_surface_stress_averaged_over_directions_N_per_m": 1.7, "outer_atoms_move_out_from_slab_middle_A": [{"In": 0.15}, {"Ho": -0.12, "In": 0.04}], "moment_within_spheres_of_topmost_atoms_μB": [{"Co": 0.0}, {"Co": 0.0}], "their_moment_within_spheres_in_the_crystal_μB": [{"Co": 0.42}, {"Co": 0.42}]}, "ground_state": {"method": "r²SCAN", "program": "our DFT code", "energy_above_hull_meV_per_atom": 0, "magnetic_order_without_4f_moments": "antiferromagnetic", "kind_of_order_is_decided_in_this_method": false}, "notes_on_the_results": {"notes": ["The slab loses the crystal's weak moments, of up to 0.42 μB, so its energy is counted from the crystal without them. A run can lose moments even where they would lower its energy, so a slab with moments may be lower.", "The final run, on a finer mesh than the relaxation's, leaves forces of up to 0.09 eV/Å, so the moves are rough.", "Another cut of this face gives 0.93 J/m², as the mean of its two sides.", "The remaining notes are on the crystal's structure and ground state.", "The magnetic order is undecided, since the lowest states are too close to rank with confidence. Only some starts reach its moments, and DFT often gives such a metal moments that the real one lacks, so this one's may not be real. In the real crystal, ordered 4f spins can induce such weak moments, and set their order."]}, "run_times": {"this_property": ["The learned potential PET-OMat, first guess at the structure, which DFT may not use (22 atoms): 9 s on 4 vCPUs (AMD EPYC).", "The learned potential PET-OMat, screening and relaxations of candidate slabs, 4 runs (at most 96 atoms): from 31 s (1 face) to 3.1 min (9 faces) on 16 vCPUs (AMD EPYC), summing to 5.5 min.", "Our DFT code, r²SCAN relaxation in a fixed cell, 6 runs (spin-polarised, cell with vacuum): from 70 s (22 atoms, 32 k-points, 4 steps) to 25 min (88 atoms, 12 k-points, 6 steps) on 16 vCPUs, summing to 42 min.", "Our DFT code, r²SCAN single point, 14 runs: from 47 s (22 atoms, 432 k-points) to 30 min (88 atoms, 30 k-points, spin-polarised, cell with vacuum) on 16 vCPUs (Intel Xeon), summing to 82 min.", "Together these used 35 vCPU-hours.", "These runs were for 5 cuts of its faces together."]}}